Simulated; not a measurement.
{"formula": "K2ZnF4", "space_group": "I4/mmm", "property": "dielectric response", "method": {"name": "r²SCAN perturbation theory, at 0 K", "program": "dft", "known_error": "In our tests against measurements, in r²SCAN, electronic permittivities of main-group and closed-shell compounds were typically 4% too high (65 crystals), and static ones under 20 were 4% off (85, mostly measured at room temperature)."}, "notes": ["The indices and the reflectance, at normal incidence, hold well below the gap and above the vibrations, and the polarisability is by Clausius and Mossotti's relation. A single permittivity is a mean over directions, and the single index and the reflectance follow from the mean electronic permittivity. The principal indices are listed lowest first, and the birefringence is their spread.", "Tensors have x along a and y in the plane of a and b, and a Born tensor is that of the atom at its site's listed position, with a row for each direction of the field. An element's sites are numbered in the structure's order.", "The listed frequencies are harmonic, at Γ and transverse, with each degenerate set given once. Stability away from Γ wasn't calculated.", "The remaining notes are on the crystal's structure and ground state.", "The gap of a halide in r²SCAN is typically 25 to 35% too narrow, by our tests."], "structure": {"cell": {"a": 4.047, "c": 13.049}, "sites": [["K", "4e", 0, 0, 0.3549], ["Zn", "2a", 0, 0, 0], ["F", "4c", 0, 0.5, 0], ["F", "4e", 0, 0, 0.1548]], "relaxed_in": "r²SCAN", "starting_structure": "a measured one from the Crystallography Open Database"}, "values": {"static_permittivity": 7.25, "electronic_permittivity": 2.1, "ionic_permittivity": 5.15, "refractive_index": 1.45, "principal_refractive_indices": [1.443, 1.452, 1.452], "birefringence": 0.008, "reflectance_below_the_gap": 0.034, "electronic_polarisability_Å3_per_formula_unit": 6.84, "static_permittivity_tensor": [[8.29, 0, 0], [0, 8.29, 0], [0, 0, 5.17]], "electronic_permittivity_tensor": [[2.11, 0, 0], [0, 2.11, 0], [0, 0, 2.08]], "born_charges_e": [{"site": "K", "mean": 1.16, "tensor": [[1.14, 0, 0], [0, 1.14, 0], [0, 0, 1.2]]}, {"site": "Zn", "mean": 2.2, "tensor": [[2.28, 0, 0], [0, 2.28, 0], [0, 0, 2.05]]}, {"site": "F1", "mean": -1.15, "tensor": [[-0.93, 0, 0], [0, -1.68, 0], [0, 0, -0.83]]}, {"site": "F2", "mean": -1.12, "tensor": [[-0.98, 0, 0], [0, -0.98, 0], [0, 0, -1.39]]}], "infrared_active_frequencies_cm-1": [120, 155, 169, 196, 253, 358, 430], "permittivity_that_each_adds": [2.21, 0.13, 0.49, 1.56, 0.31, 0.24, 0.22], "other_optical_frequencies_cm-1": [108, 157, 183, 185, 359], "highest_polar_longitudinal_frequency_cm-1": 478}, "ground_state": {"method": "r²SCAN", "program": "dft", "energy_above_hull_meV_per_atom": 0, "magnetic_order": "none"}, "notes_on_the_results": {"notes": ["Of the 5.15 that the ions add to the mean permittivity, 2.21 comes from the vibration at 120 cm⁻¹ (kinetic energy 58% K, 29% F and 13% Zn), 1.56 from that at 196 cm⁻¹ (69% F and 30% Zn) and 0.49 from that at 169 cm⁻¹ (64% K, 20% Zn and 17% F). The polar vibrations' mean frequency, weighted by what each adds and taken over inverse squares, is 151 cm⁻¹.", "The lowest optical vibration's kinetic energy is 99% K, and the highest one's 90% F.", "The structure's symmetry forbids piezoelectricity."]}, "run_times": {"this_property": ["r²SCAN DFPT Γ-point phonons, permittivity and Born charges with their ground state (7 atoms, 100 k-points, further k-points of its own for the field's response): 22 s on 4 vCPUs (AMD EPYC)."]}}